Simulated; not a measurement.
{"film": "amorphous InGaZnO₄ of low density (4.75 g/cm³)", "defect": "one F in place of an O", "series": "F atoms in place of O in amorphous InGaZnO₄ of low density (4.75 g/cm³), from site to site", "method": "Plane-wave PAW DFT in our DFT code, at the one k-point (¼, ¼, ¼) and at the film's own fixed lattice. r²SCAN found the structures, with the middle of a smooth cutoff at 330 eV in the searches and then at 540 eV. HSE06, DD-PBE0 and HISS are single points at those structures, at 510 eV. DD-PBE0 has 1/ε∞ = 0.337 of exact exchange, by the film's calculated ε∞, and HISS is a double range-separated hybrid. An even number of electrons was relaxed without spin, and then tested for a lower magnetic state in r²SCAN, but not in the hybrids. \"HSE06, relaxed\" is no single point, but has each structure converged again in HSE06. At each charge DFT relaxed starting structures about the site. Where a first round of those gave a form of the wanted sort, with an even number of electrons, a learned potential proposed more. The lowest form of that sort was taken, which needn't be the lowest in the cell. Where hops were searched, it then settled, step by step, into any lower minimum that it reaches with its charge kept, either over less than 0.2 eV or, if that minimum is no hop away, by a way no higher than its lowest hop. The film wasn't annealed about it. At +1 it's the ion F⁻ at the chosen O's site, or within 2.5 Å of it. At −1, r²SCAN searched for a form that traps two further electrons on metals, of which one lies within 4.2 Å of that site or of the ion. Where there is none, or the level (+1/−1) lies over the conduction edge, it's a shallow donor as far as this search shows, and any such trap is at most metastable. Its starts had the ion at or beside its site, so that form and level are for an ion that has had no time to diffuse away. Parting into a neutral vacancy and a distant ion is often lower, and is estimated apart, where both were calculated. That adds the vacancy's formation energy to that of the added ion that is its cell's lowest in r²SCAN, with no interaction or barrier. Charge 0 wasn't searched, since all three traps of one electron that we tested gave it to the band in a larger cell. A formation energy has the Fermi level at the same method's conduction edge, counts F from ½F₂ and O from ½O₂ at rest, and has Kumagai and Oba's correction for a charge's images. A level (q/q′) is the Fermi level at which those charges' lowest forms tie. Unless they say otherwise, levels are counted from the same method's conduction edge in the perfect cell, with its atoms at rest, so a positive one is in the band. The valence edge is that cell's highest filled level, and a level under it means that the holes would rather be in the band. Two charges' forms may lie at different places, and what is calculated from both then includes the energy of that move. The edges are from a 2×2×2 mesh through Γ. Electrons that spread over more than a quarter of the atoms are the band's, and give no value. Atoms' charges and spins, lengths and harmonic wavenumbers are r²SCAN's, the last with all but the defect's own atoms held. A free energy adds the ideal gases, those atoms' modes and an O₂'s spin states, less the chosen O's three modes for each O of the film that those atoms include or replace, and no other change in the film's vibrations or edges. To see whether the glass itself had relaxed, each of r²SCAN's forms was undone and relaxed, which can miss a gain. A form one hop away wasn't, and may include one. It's the end of a hop that was recorded, and others may end lower. In, Ga and Zn count as bonded to O, F or N within 2.65, 2.35 and 2.5 Å, and to Cl within 0.35 more. Two anions are bonded within 2.1 Å, or 2.3 with Cl. A metal's count of O leaves out an added O₂. Its bond to O is broken or made if it passes that length by 0.15 Å on both sides. Coordinates are in Å from the middle of the defect's anions, or from the O that has most of a lone hole, as are a form's distances to the chosen site and to other forms. The film's change leaves out any atom that is added or taken out, with its bonds.", "film's_making": "The film is modelled by 8 cubic, periodic and stoichiometric cells of 168 atoms, with no surface and no hydrogen of their own. A learned potential cooled each from a melt, at 10 K/ps from 1,900 to 700 K, in a swollen box that it then released, which left it less dense, with wider voids. r²SCAN relaxed the cells to zero pressure, though a cube keeps a shear stress of about 1 GPa, and aged them: it put a vacancy (neutral, and +2) or a proton at each O, or a hydride beside each metal atom, relaxed, undid that and relaxed again, and kept any form that was over 0.04 eV lower with no O–O or metal–metal bond. A wider search can still find lower ones. A sputtered or ALD film isn't made so, and its structure may differ.", "known_errors": "At 30 sites of ten such defects in three compositions, r²SCAN's search was repeated with up to twice the starts and other random shakes. Of their 55 forms, 51 kept their energy within 0.05 eV. The other four differed by 0.3 to 0.5 eV (20 to 35% of r²SCAN's mean gap), two each way, so a search can miss a lower form. The two that fell were among the five traps beside F or Cl, so the level (+1/−1) may well be too high, there by 0.15 eV. In cells four times as large, relaxed again in r²SCAN at the lower cutoff and with no new search, 55 formation energies moved by 0.13 eV, and 39 levels by 0.12 (root mean squares; both about 9% of that gap). Those of charged added O, of two holes and of two trapped electrons moved by up to 0.5. At the same structures, 16 r²SCAN levels differed in VASP by 0.04 eV, and 47 formation energies by 0.08 (root mean squares; 3 and 6% of that gap). From each method's conduction edge, 27 two-electron levels of added O, and of N, F or Cl in an O's place, lay on average 0.60 eV higher in r²SCAN than in the RPA with G₀W₀'s edge, and 0.42 higher in HSE06 (20 and 14% of G₀W₀'s gap). DD-PBE0's and HISS's differed from the RPA's by 2 and 4% of it (root mean squares).", "lab_check": "No energy or level of this defect in an amorphous film was compared with a measurement, so those and their trends with composition are unchecked. In crystals, the enthalpies of making ZnF₂ and GaF₃ from their metals' oxides and F₂, with O₂ given off, were compared with measured ones, at 298 K and with r²SCAN's harmonic modes. HSE06's were 2.5% off (0.05 eV for each F; a root mean square), within our bar of 0.2 eV, r²SCAN's and DD-PBE0's 3%, and HISS's 6%. In crystalline In₂O₃ and ZnO, r²SCAN's search found no form that traps further electrons. That agrees with measured films of In₂O₃ and (Mg,Zn)O, in which F is a shallow donor, though most of their F gives no carrier. HSE06's gap of amorphous InGaZnO₄ is 21% under measured ones, and DD-PBE0's and HISS's are 8 to 9% over.", "cell": {"atoms": "In24 Ga24 Zn24 O96", "side_Å": 13.91, "film's_density_g/cm³": 4.75}, "site": "cell 2, site 135 (GaZn2), an O that was chosen at random, apart from its cell's others", "that_O_in_the_perfect_film": {"its_metals_(and_how_many_O_each_has)": "Ga at 1.80 Å (4 O), Zn at 1.91 Å (4 O), Zn at 2.10 Å (4 O)", "Bader_charge_e": -1.29, "electron's_potential_energy_over_the_mean_at_O_eV": 0.09, "atoms_within_3.5_Å_of_it_xyz": "O 0.00 0.00 0.00; Ga -0.30 0.29 -1.75; Zn -1.47 -0.07 1.22; Zn 1.83 0.90 0.49; O 1.10 2.64 -0.04; In -0.98 2.84 -0.15; O -1.86 -0.60 -2.36; O 1.24 0.67 -2.72; O -1.97 1.87 1.45; O -0.83 2.07 -2.15; O -2.95 -1.21 0.51; O 2.53 0.06 2.15; O 3.29 0.26 -0.66"}, "cell's_gap_eV": {"r²SCAN": 1.58, "HSE06": 2.71, "DD-PBE0": 4.26, "HISS": 3.59, "HSE06, relaxed": 2.72}, "calculated_static_permittivity_in_the_correction": 8.0, "charges": [{"charge": "+1", "starting_structures": "23", "it_is": "a fluoride ion", "its_anions": [{"atom": "F", "its_metals_(and_how_many_O_each_has)": "Ga at 1.86 Å (3 O), Zn at 2.08 Å (3 O)", "Bader_charge_e": -0.78}], "from_the_chosen_site_Å": 0.34, "film's_change": {"furthest_move": "Zn by 0.71 Å", "move_over_0.5_Å": "1 Zn", "bonds_made": "1 Ga–O and 1 Zn–O"}, "atoms_within_3.5_Å_xyz": "F 0.00 0.00 0.00; Ga -0.05 0.43 -1.81; Zn -1.51 0.09 1.43; O -1.60 -0.48 -2.28; O -2.73 -1.12 0.60; O -0.40 2.23 -2.01; O -1.64 2.01 1.57; In -0.66 2.99 -0.04; O 1.58 0.67 -2.57; O 1.44 2.77 0.02; Zn 2.65 1.48 0.78; Ga -2.60 -1.65 -1.23", "its_own_atoms'_wavenumbers_cm⁻¹": [457, 239, 158], "formation_energy_eV": {"r²SCAN": -0.85, "HSE06": -0.61, "DD-PBE0": -0.04, "HISS": -0.3, "HSE06, relaxed": -0.59}, "of_which_the_images'_correction_in_r²SCAN_eV": 0.13, "to_add_for_a_free_energy_eV": {"against": "1 bar of F₂ and 0.2 bar of O₂", "400 °C": -0.12}}, {"charge": "−1", "starting_structures": "35, of which 17 shared their charge with a band, or had no bond to hold it", "it_is": "a fluoride ion, with two electrons trapped near it", "its_anions": [{"atom": "F", "its_metals_(and_how_many_O_each_has)": "Ga at 1.84 Å (3 O), Zn at 2.17 Å (3 O)", "Bader_charge_e": -0.79}], "trapped_electrons": {"of_the_highest_filled_level": "In with 2 O has 52% (and gains 1.12 e)"}, "from_the_chosen_site_Å": 0.29, "film's_change": {"furthest_move": "In by 2.67 Å", "move_over_0.5_Å": "1 In, 4 O and 1 Zn", "bonds_broken": "3 In–O", "bonds_made": "2 Zn–O"}, "atoms_within_3.5_Å_xyz": "F 0.00 0.00 0.00; Ga -0.18 0.40 -1.78; Zn -1.66 -0.09 1.39; O -1.67 -0.48 -2.36; Zn 2.48 1.42 0.84; O -2.71 -1.20 0.38; O 1.45 0.79 -2.52; O -1.77 1.90 1.56; O -0.61 2.22 -1.98; O 1.30 2.75 0.09; In -0.80 2.95 0.02", "its_own_atoms'_wavenumbers_cm⁻¹": [470, 229, 153], "trapped_electrons'_Kohn–Sham_level_from_the_conduction_edge_eV": {"r²SCAN": -0.48, "HSE06": -1.03, "DD-PBE0": -2.29, "HISS": -1.44, "HSE06, relaxed": -1.15}, "formation_energy_eV": {"r²SCAN": 0.69, "HSE06": 0.28, "DD-PBE0": -0.19, "HISS": 0.26, "HSE06, relaxed": 0.26}, "of_which_the_images'_correction_in_r²SCAN_eV": 0.14, "to_add_for_a_free_energy_eV": {"against": "1 bar of F₂ and 0.2 bar of O₂"}}], "between_the_charges'_forms_in_r²SCAN_Å": {"+1 and −1": 0.1}, "levels_from_the_conduction_edge_eV": {"(+1/−1)": {"r²SCAN": 0.77, "HSE06": 0.45, "DD-PBE0": -0.07, "HISS": 0.28, "HSE06, relaxed": 0.42}}, "stablest_of_these_charges_at_the_conduction_edge,_before_any_hop": {"r²SCAN": "+1", "HSE06": "+1", "DD-PBE0": "−1", "HISS": "+1", "HSE06, relaxed": "+1"}, "those_methods_agree_on_it": false, "formation_energy_of_this_site's_bare_vacancy,_before_any_settling_elsewhere,_by_charge_eV": {"+2": {"r²SCAN": 4.94, "HSE06": 5.29, "DD-PBE0": 6.67, "HISS": 6.29, "HSE06, relaxed": 5.33}, "0": {"r²SCAN": 3.35, "HSE06": 3.23, "DD-PBE0": 3.35, "HISS": 3.56, "HSE06, relaxed": 3.23}}, "energy_of_filling_it_from_½F₂,_with_electrons_at_the_conduction_edge_eV": {"from charge 0 to +1": {"r²SCAN": -4.2, "HSE06": -3.84, "DD-PBE0": -3.39, "HISS": -3.86, "HSE06, relaxed": -3.82}, "from charge +2 to +1": {"r²SCAN": -5.79, "HSE06": -5.9, "DD-PBE0": -6.71, "HISS": -6.59, "HSE06, relaxed": -5.92}}, "if_it_parts_into_that_vacancy_and_a_distant_ion": {"added_ions_compared_in_this_cell": 2, "formation_energy_of_the_lowest_at_−1_eV": {"r²SCAN": -3.47, "HSE06": -3.63, "DD-PBE0": -4.37, "HISS": -4.25, "HSE06, relaxed": -3.66}, "its_sum_with_the_neutral_vacancy's_eV": {"r²SCAN": -0.12, "HSE06": -0.39, "DD-PBE0": -1.02, "HISS": -0.69, "HSE06, relaxed": -0.43}, "that_sum_over_the_searched_form_at_−1_eV": {"r²SCAN": -0.81, "HSE06": -0.67, "DD-PBE0": -0.83, "HISS": -0.95, "HSE06, relaxed": -0.69}, "level_(+1/−1)_with_that_sum,_from_the_conduction_edge_eV": {"r²SCAN": 0.36, "HSE06": 0.11, "DD-PBE0": -0.49, "HISS": -0.19, "HSE06, relaxed": 0.08}}, "notes": ["At charge −1, in r²SCAN, the highest filled level lies within 0.55 eV of the conduction edge, so in a larger cell the band may take its electrons.", "In r²SCAN, HSE06, HISS and relaxed HSE06 it's a shallow donor here, unless the ion can leave its site behind, and this form at −1 is at most metastable."], "note_on_the_runs": "A run of rough relaxations has up to four, with the time of all and the steps of the longest.", "run_times": ["rough r²SCAN relaxations of a search, in our DFT code, 26 runs (168 atoms): 117 to 2,869 s each on 4 vCPUs (AMD EPYC, Intel Xeon).", "relaxations with a learned potential, and not DFT (168 atoms): 5 s on one shared H100.", "r²SCAN relaxation and single point, in our DFT code, 2 runs (168 atoms): 310 to 681 s each on 8 vCPUs (Intel Xeon).", "single points in HSE06, DD-PBE0, HISS, with the search for lower states, in our DFT code, 2 runs (168 atoms): 58 to 76 s each on one H100.", "HSE06 relaxation and single point, in our DFT code, 2 runs (168 atoms): 28 to 30 s each on one H100.", "r²SCAN force constants by finite differences, in our DFT code, 3 runs (168 atoms): 302 to 630 s each on 8 vCPUs (AMD EPYC, Intel Xeon).", "the molecule F₂ in each method, with its modes, in our DFT code (2 atoms): 210 s on 8 vCPUs (Intel Xeon).", "the molecule O₂ in each method, in our DFT code (2 atoms): 75 s on one H200.", "rough r²SCAN relaxations of a search, in our DFT code (168 atoms): 14 s on one H200.", "r²SCAN relaxation and single point, in our DFT code (168 atoms): 16 s on one H200.", "single points in HSE06, DD-PBE0, HISS, with the search for lower states, in our DFT code (168 atoms): 40 s on one H200.", "HSE06 relaxation and single point, in our DFT code (168 atoms): 22 s on one H200.", "single points in r²SCAN, HSE06, DD-PBE0, HISS, with the search for lower states, in our DFT code (168 atoms): 138 s on one H200.", "single points in HSE06, with the search for lower states, in our DFT code (168 atoms): 42 s on one H200."]}